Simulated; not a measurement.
{"formula": "WMoTeS3", "space_group": "P3m1", "property": "orbital make-up of the electronic states", "method": {"name": "r²SCAN+rVV10, with Löwdin's projections of the states", "program": "our DFT code", "known_error": "In our tests on 61 crystals, our DFT code and VASP agreed within 0.05 eV on a centre and 1 point on a share nine times in ten, but another choice of orbitals often changes a share by 10 to 60% of itself, and typically moves a centre by 0.1 eV, or by 0.3 for an early metal's d and 0.7 for a metal's p."}, "notes": ["Our DFT code projects the states on free atoms' orbitals, made orthogonal by Löwdin's method, and our own script averages over energy, so counts and shares are approximate.", "A shell's centre is the mean energy of the middle 80% of its filled states, over all its element's atoms, and its marks are the means around their 10% and 90% points. Its count includes its share of the bonds, so a formally empty shell has one too.", "Energies are from the Fermi level, and states are counted down to −17 eV. A shell may have gaps between its marks, so its centre is a mean and needn't be a level. Weight in a distant band can pull a mark far out, and the centre too.", "Densities of states are of both spins, and are converged to about 5%, except beside narrow peaks and in dips. Those at the Fermi level are averaged over about 0.1 eV, so beside a steep edge they take in its tail.", "The rest of the states lies in shells that aren't named, such as most elements' outer s, or in no orbital, as between the atoms. Most metals' empty p shells aren't projected on, so their neighbours' counts and shares take in part of that weight.", "These states are calculated without spin–orbit coupling, which would split Te 5p and W 5d."], "caution": "The crystal's structure or ground state is in some doubt; see the notes after the results.", "structure": {"cell": {"a": 3.251, "c": 25.888}, "sites": [["W", "1a", 0, 0, 0], ["W", "1b", "1/3", "2/3", 0.2388], ["Mo", "1a", 0, 0, 0.477], ["Mo", "1b", "1/3", "2/3", 0.7379], ["Te", "1a", 0, 0, 0.6639], ["Te", "1a", 0, 0, 0.8118], ["S", "1a", 0, 0, 0.1795], ["S", "1a", 0, 0, 0.2981], ["S", "1b", "1/3", "2/3", 0.0593], ["S", "1b", "1/3", "2/3", 0.418], ["S", "1b", "1/3", "2/3", 0.5362], ["S", "1b", "1/3", "2/3", 0.9406]], "relaxed_in": "r²SCAN+rVV10", "starting_structure": "a calculated one from the Alexandria database"}, "values": {"filled_shells": {"W 5d": {"electrons_per_atom": 4.9, "centre_eV": -4.63, "lower_mark_eV": null, "upper_mark_eV": -2.0}, "Mo 4d": {"electrons_per_atom": 5.3, "centre_eV": -3.52, "lower_mark_eV": -8.3, "upper_mark_eV": -1.1}, "Te 5s": {"electrons_per_atom": 1.8, "centre_eV": -11.74, "lower_mark_eV": -13.6, "upper_mark_eV": -5.9}, "Te 5p": {"electrons_per_atom": 4.0, "centre_eV": -3.76, "lower_mark_eV": -6.9, "upper_mark_eV": -1.0}, "S 3p": {"electrons_per_atom": 4.3, "centre_eV": -4.87, "lower_mark_eV": -7.2, "upper_mark_eV": -2.7}}, "states_at_the_fermi_level_per_eV_per_atom": 0.057, "mean_states_per_eV_per_atom_in_ranges_from_the_fermi_level": {"−1.5 to 0 eV": 0.18, "−0.3 to 0 eV": 0.076, "0 to 0.3 eV": 0.054, "0 to 1.5 eV": 0.65}, "shares_at_the_fermi_level_percent": {"Te 5p": 56, "Mo 4d": 34, "S 3p": 4, "W 5d": 2, "the rest": 4}, "states_at_the_fermi_level_per_eV_per_atom_of_its_element": {"W 5d": 0.006, "Mo 4d": 0.12, "Te 5s": 0.0, "Te 5p": 0.19, "S 3p": 0.004}}, "ground_state": {"method": "r²SCAN+rVV10", "program": "our DFT code", "energy_above_hull_meV_per_atom": 65, "magnetic_order": "none"}, "notes_on_the_results": {"notes": ["Part of W 5d lies far down, among the s bands, which pull its lower mark down to −10.2 eV, so that isn't given as a value.", "Within 1.5 eV of the Fermi level the density of states, per eV and atom and averaged over about 0.1 eV, is highest (1.33) at +1.20 eV. Within 1.5 eV of the Fermi level it is lowest (0.045) at +0.10 eV.", "The remaining notes are on the crystal's structure and ground state.", "The ground state's bands, in r²SCAN+rVV10, touch or overlap only slightly, and that functional can close a real gap."]}, "run_times": {"this_property": ["Our DFT code, r²SCAN+rVV10 single point with density of states (12 atoms, 507 k-points, 1,587-point k-mesh for the density of states): 44 s on 16 vCPUs (AMD EPYC)."]}}